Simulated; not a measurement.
{"formula": "NiPdZn2", "space_group": "P4/mmm", "property": "orbital make-up of the electronic states", "method": {"name": "r²SCAN, with Löwdin's projections of the states", "program": "our DFT code", "known_error": "In our tests on 61 crystals, our DFT code and VASP agreed within 0.05 eV on a centre and 1 point on a share nine times in ten, but another choice of orbitals often changes a share by 10 to 60% of itself, and typically moves a centre by 0.1 eV, or by 0.3 for an early metal's d and 0.7 for a metal's p."}, "notes": ["Our DFT code projects the states on free atoms' orbitals, made orthogonal by Löwdin's method, and our own script averages over energy, so counts and shares are approximate.", "A shell's centre is the mean energy of the middle 80% of its filled states, over all its element's atoms, and its marks are the means around their 10% and 90% points. Its count includes its share of the bonds, so a formally empty shell has one too.", "In our tests against measurement (in arXiv:1505.05245 and arXiv:2007.11150), r²SCAN put the d states of Zn and Cd 1.6 to 3.2 eV too high.", "Energies are from the Fermi level, and states are counted down to −12 eV, or −17 for Zn 3d. A shell may have gaps between its marks, so its centre is a mean and needn't be a level. Weight in a distant band can pull a mark far out, and the centre too.", "Densities of states are of both spins, and are converged to about 5%, except beside narrow peaks and in dips. Those at the Fermi level are averaged over about 0.1 eV, so beside a steep edge they take in its tail."], "caution": "Some of these results are doubtful; see the notes after them.", "structure": {"cell": {"a": 2.819, "c": 6.42}, "sites": [["Ni", "1a", 0, 0, 0], ["Pd", "1b", 0, 0, 0.5], ["Zn", "2h", 0.5, 0.5, 0.2318]], "relaxed_in": "r²SCAN", "starting_structure": "a calculated one from the Alexandria database"}, "values": {"filled_shells": {"Ni 3d": {"electrons_per_atom": 9.1, "centre_eV": -1.83, "lower_mark_eV": -3.4, "upper_mark_eV": -1.1}, "Pd 4d": {"electrons_per_atom": 9.6, "centre_eV": -3.34, "lower_mark_eV": -5.7, "upper_mark_eV": -1.8}, "Zn 3d": {"electrons_per_atom": 10.0, "centre_eV": -7.47, "lower_mark_eV": -7.9, "upper_mark_eV": -6.7}}, "states_at_the_fermi_level_per_eV_per_atom": 0.29, "mean_states_per_eV_per_atom_in_ranges_from_the_fermi_level": {"−1.5 to 0 eV": 0.81, "−0.3 to 0 eV": 0.27, "0 to 0.3 eV": 0.34, "0 to 1.5 eV": 0.32}, "shares_at_the_fermi_level_percent": {"Ni 3d": 39, "Pd 4d": 9, "Zn 3d": 1, "the rest": 51}, "states_at_the_fermi_level_per_eV_per_atom_of_its_element": {"Ni 3d": 0.45, "Pd 4d": 0.11, "Zn 3d": 0.008}}, "ground_state": {"method": "r²SCAN", "program": "our DFT code", "energy_above_hull_meV_per_atom": 21, "magnetic_order": "none"}, "notes_on_the_results": {"notes": ["Within 1.5 eV of the Fermi level the density of states, per eV and atom and averaged over about 0.1 eV, is highest (2.36) at −1.40 eV. It stays above half of that from −2.68 to −1.12 eV, which reaches beyond those 1.5 eV. Within 1.5 eV of the Fermi level it is lowest (0.25) at +1.45 eV.", "The rest of the states lies in shells that aren't named, such as most elements' outer s, or in no orbital, as between the atoms. At the Fermi level it is so large that the named shells are a poor description. Most metals' empty p shells aren't projected on, so their neighbours' counts and shares take in part of that weight."]}, "run_times": {"this_property": ["Our DFT code, r²SCAN single point with density of states (4 atoms, 1,014 k-points, 5,290-point k-mesh for the density of states): 16 s on 4 vCPUs (AMD EPYC)."]}}